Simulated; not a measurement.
{"formula": "RbKAgBr3", "space_group": "P2_1/m", "property": "Bader charges", "method": {"name": "r²SCAN+rVV10, with Bader's analysis of the density", "program": "our DFT code", "known_error": "In our tests on over 100 crystals, our DFT code's and VASP's mean charges of an element differed by 0.01 e in the median, and by about 0.3 e at most, in perchlorates, where our DFT code's match a calculation with all the electrons."}, "notes": ["Sites are numbered by element in the order of the structure's list, and are given only where an element's atoms differ by 0.05 e or more.", "A Bader charge is not an oxidation state: in a salt it's usually smaller, and in an alloy it also counts how the atoms share the space.", "Our own script averages the atoms' charges, and gives any maximum of the density on a bond between two like atoms of a non-metal or metalloid to those atoms.", "The remaining notes are on the crystal's structure and ground state.", "r²SCAN+rVV10 puts Cu's and Ag's filled d levels too high, so such a compound's gap is typically 1 to 2 eV too narrow, and can close."], "structure": {"cell": {"a": 9.658, "b": 4.468, "c": 9.949, "beta": 102.94}, "sites": [["Rb", "2e", 0.188, 0.25, 0.2196], ["K", "2e", 0.6584, 0.25, 0.1519], ["Ag", "2e", 0.0803, 0.25, 0.5842], ["Br", "2e", 0.0946, 0.25, 0.8549], ["Br", "2e", 0.5683, 0.25, 0.8221], ["Br", "2e", 0.7874, 0.25, 0.4897]], "relaxed_in": "r²SCAN+rVV10", "starting_structure": "a calculated one from the Alexandria database"}, "values": {"mean_charges_e": {"Rb": 0.85, "K": 0.83, "Ag": 0.42, "Br": -0.7}, "charges_of_unlike_sites_e": {"Br1": -0.72, "Br2": -0.83, "Br3": -0.55}, "mean_basin_volumes_Å3": {"Rb": 28.5, "K": 21.2, "Ag": 22.5, "Br": 42.2}}, "ground_state": {"method": "r²SCAN+rVV10", "program": "our DFT code", "energy_above_hull_meV_per_atom": 38, "magnetic_order": "none"}, "notes_on_the_results": {"notes": ["The basins leave out 5% of the cell, where the density is under 0.001 electrons per bohr³."]}, "run_times": {"this_property": ["Our DFT code, r²SCAN+rVV10 single point with Bader charges (12 atoms, 90 k-points): 13 s on 16 vCPUs (Intel Xeon)."]}}